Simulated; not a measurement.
{"formula": "Nb2Cr3Mn", "space_group": "P6_3/mmc", "property": "relaxed structure and formation energy", "method": {"name": "r²SCAN", "program": "dft", "known_error": "On magnetic metals in our tests, it missed measured formation enthalpies by 0.08 eV per atom and volumes by 2% on average. Its competing phases and elements may have used any of our builds. Put on one zero, their energies agreed within 0.13 meV per atom in nine of ten, but about one magnetic run in fifty ended in another state."}, "notes": ["A learned potential took the relaxation's first steps, and DFT finished it. No distortion of lower symmetry was looked for, except any that an order of spins or orbitals brings, so the crystal may be unstable against one.", "The hull is built from a list of measured and predicted phases of these elements, in the same method. Most of those were relaxed by a learned potential and then loosely by DFT, which in a few left the potential's cell as it was.", "In our tests the cohesive energies of 22 transition metals missed by 0.4 eV per atom on average, and a compound carries its elements' errors in proportion.", "The states at the Fermi level are averaged over about 0.1 eV.", "The formation energy is relative to bcc Nb, antiferromagnetic bcc Cr and antiferromagnetic δ-Mn (lower in r²SCAN than its usual form).", "Our list of phases has no other structure of this formula, so none was compared.", "r²SCAN puts the magnetic metals Cr, Fe and Co too low in energy beside many of their compounds, so one that has been made can seem unstable, most of all where that element is among its competing phases. In our tests, the formation energies of CoSb, Co₂P, Zr₂Co, HfCo₂, FeGe, FeSi and Cr₃Si lay about 0.1 to 0.2 eV per atom above measured ones, but those of Pt's alloys with Cr or Fe (CrPt₃, FePt, FePt₃ and Fe₃Pt) lay about as far below.", "r²SCAN can give a metal moments that are too large, or that the real one lacks, and can choose the wrong order."], "caution": "Some of these results are doubtful; see the notes after them.", "values": {"formation_energy_eV_per_atom": 0.125, "energy_above_hull_meV_per_atom": 134, "cohesive_energy_eV_per_atom": 4.3, "band_gap_eV": 0.0, "states_at_fermi_level_per_eV_per_atom": 0.79, "unenhanced_sommerfeld_coefficient_mJ_per_K2_per_mol_of_atoms": 1.86, "density_g_per_cm3": 7.85, "volume_Å3_per_atom": 13.98, "magnetic_order": "antiferromagnetic", "kind_of_order_is_decided_in_this_method": true, "net_moment_μB_per_formula_unit": 0.0, "dimensions_of_bonding": 3, "is_polar": false, "nearest_neighbours_Å": {"Cr–Cr": 2.35, "Cr–Mn": 2.52, "Nb–Mn": 2.85}, "neighbours": {"Nb": "3 Mn at 2.85 Å, 9 Cr (6 at 2.87 and 3 at 2.92 Å) and 4 Nb (3 at 2.99 and 1 at 3.08 Å)", "Cr": "4 Cr (2 at 2.35 and 2 at 2.49 Å), 2 Mn at 2.52 Å and 6 Nb (4 at 2.87 and 2 at 2.92 Å) [icosahedron]", "Mn": "6 Cr at 2.52 Å and 6 Nb at 2.85 Å [icosahedron]"}, "lowest_mixture_of_other_formulas": [{"formula": "Cr", "share_of_atoms": 0.5}, {"formula": "NbMn2", "space_group": "Ama2", "share_of_atoms": 0.25, "formation_energy_eV_per_atom": -0.037}, {"formula": "Nb", "share_of_atoms": 0.25}], "energy_above_that_mixture_meV_per_atom": 134}, "structure": {"cell": {"a": 4.844, "c": 8.255}, "sites": [["Nb", "4f", "1/3", "2/3", 0.0634], ["Cr", "6h", 0.8286, 0.6572, 0.25], ["Mn", "2a", 0, 0, 0]], "relaxed_in": "r²SCAN", "before_relaxation": {"source": "a calculated one from the Alexandria database", "space_group": "P6_3/mmc", "cell": {"a": 4.868, "c": 8.074}, "sites": [["Nb", "4f", "1/3", "2/3", 0.0579], ["Cr", "6h", 0.8308, 0.6616, 0.25], ["Mn", "2a", 0, 0, 0]]}}, "notes_on_the_results": {"notes": ["In its magnetic order, a distortion strains the crystal by up to 1.0% and shifts atoms by up to 0.04 Å, which is averaged out in the structure that is given."]}, "run_times": {"relaxation_and_ground_state": ["The learned potential PET-OMat, first guess at the structure, which DFT may not use (12 atoms): 12 s on 4 vCPUs (Intel Xeon).", "r²SCAN single point, 12 runs (12 atoms): from 13 s (320 k-points, light settings) to 52 s (320 k-points, spin-polarised, light settings) on 4 vCPUs (Intel Xeon), summing to 5.9 min.", "r²SCAN single point, 31 runs (spin-polarised): from 17 s (12 atoms, 600 k-points) to 2.2 min (12 atoms, 320 k-points, light settings) on 16 vCPUs (Intel Xeon), summing to 26 min.", "r²SCAN relaxation, 7 runs (spin-polarised): from 21 s (12 atoms, 320 k-points, 5 steps) to 3.1 min (24 atoms, 128 k-points, 11 steps) on 16 vCPUs (Intel Xeon), summing to 9.7 min.", "r²SCAN single point (12 atoms, 75 k-points, spin-polarised): 7.7 min on 4 vCPUs (Intel Xeon).", "r²SCAN single point with band energies (24 atoms, 300 k-points, bands at 145 k-points, spin-polarised): 2.7 min on 16 vCPUs (Intel Xeon).", "Together these used 11 vCPU-hours."]}}